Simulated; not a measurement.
{"formula": "Ba2CaAl2P4", "space_group": "C2/m", "property": "spin–orbit splittings at the band edges", "method": {"name": "r²SCAN with spin–orbit coupling", "program": "dft", "known_error": "In our tests on 11 semiconductors with no atom heavier than tellurium, r²SCAN's split-off energies were typically 5% under the measured ones (in Carrier and Wei, arXiv:cond-mat/0403409), while its gaps are usually too narrow, and its spin splittings have had only one test against measurement (Sakano et al., arXiv:1205.3005)."}, "notes": ["The bands, and so the gap, were made self-consistent with spin–orbit coupling, with no atom moved.", "The crystal has an inversion, which with time reversal keeps every level twofold, so no band's spins are split.", "Coordinates of k are in the reciprocal axes of the conventional cell."], "caution": "The crystal's structure or ground state is in some doubt; see the notes after the results.", "values": {"r²SCAN_gap_without_the_coupling_eV": 0.7, "r²SCAN_gap_with_the_coupling_eV": 0.69, "valence_top_at": "near k = (1, 0.12, 0)", "conduction_bottom_at": "zone-boundary point k = (1, 0, 0)", "valence_spin_splitting_meV": 0, "valence_spin_splitting_coefficient_α_eV_Å": 0, "conduction_spin_splitting_meV": 0, "conduction_spin_splitting_coefficient_α_eV_Å": 0}, "structure": {"cell": {"a": 15.568, "b": 4.015, "c": 7.581, "beta": 109.69}, "sites": [["Ba", "4i", 0.1233, 0, 0.5421], ["Ca", "2a", 0, 0, 0], ["Al", "4i", 0.329, 0, 0.0229], ["P", "4i", 0.2109, 0, 0.1747], ["P", "4i", 0.4723, 0, 0.2469]], "relaxed_in": "r²SCAN+rVV10", "starting_structure": "a calculated one from the Alexandria database"}, "ground_state": {"method": "r²SCAN+rVV10", "program": "dft", "energy_above_hull_meV_per_atom": 6, "magnetic_order": "none"}, "notes_on_the_results": {"notes": ["Without the coupling, neither edge is a threefold level that lies clear of the other bands, so no split-off energy is given.", "The remaining notes are on the crystal's structure and ground state.", "At its size, the gap in r²SCAN+rVV10 is typically 20 to 40% too narrow, by our tests, and can be under half the real one."]}, "run_times": {"this_property": ["r²SCAN single point, 2 runs (9 atoms): 9 s (48 k-points) and 17 s (200 k-points) on 4 vCPUs (AMD EPYC).", "r²SCAN single point with band energies (9 atoms, 108 k-points, bands at 179 k-points): 9 s on 16 vCPUs (AMD EPYC).", "r²SCAN single point with band energies, 2 runs (9 atoms, 108 k-points): 12 s (bands at 37 k-points) and 20 s (bands at 32 k-points) on 4 vCPUs (AMD EPYC).", "r²SCAN+SOC single point with band energies (9 atoms, 80 k-points, with a search for the band edges over many further k-points): 20 s on 16 vCPUs (AMD EPYC).", "Together these used 12 vCPU-minutes."]}}